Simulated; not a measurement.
{"formula": "Bi3PoCl7", "space_group": "P3m1", "property": "electric field gradients and quadrupole couplings", "method": {"name": "r²SCAN+rVV10", "program": "dft", "known_error": "In our tests on 74 crystals, 83 quadrupole couplings of various elements lay typically 10% from the measured ones, and within 25% four times in five, though small ones can be far off."}, "notes": ["The gradients are for atoms at rest. Vzz is the tensor's principal value of largest size. A coupling is the size of eQVzz/h, for the isotope's tabulated quadrupole moment Q (Stone, IAEA, INDC(NDS)-0833, 2021, and for Bi arXiv:2503.19488). A site's number counts its element's sites in the structure's order. The gradients are calculated with harder PAW data than usual, which can change the gradients at elements other than Bi by about a tenth.", "Spin–orbit coupling is left out, which can move the gradients at and beside Bi and Po. In our tests it moved some heavy elements' by next to nothing, and Bi's in Bi₂Se₃ by over half.", "The remaining notes are on the crystal's structure and ground state.", "Nearly all the compounds of Po from which the hull is built are copies of like elements' compounds, so a missing competing phase is likelier than usual.", "Without spin–orbit coupling, the gap in r²SCAN+rVV10 of a compound of Pb, Bi or Po can be far wider than the real one, as it is in PbTe and Bi₂Te₃.", "With spin–orbit coupling a gap in r²SCAN+rVV10 is usually too narrow, so it needn't be nearer the real one than the gap without."], "structure": {"cell": {"a": 8.165, "c": 6.292}, "sites": [["Bi", "3d", 0.1652, 0.8348, 0], ["Po", "1a", 0, 0, 0.3189], ["Cl", "1b", "1/3", "2/3", 0.7229], ["Cl", "3d", 0.4906, 0.5094, 0.2331], ["Cl", "3d", 0.8371, 0.1629, 0.7637]], "relaxed_in": "r²SCAN+rVV10", "starting_structure": "a guess, made by putting other elements into another crystal's structure, with its cell estimated from like compounds, by learned potentials and a fit to DFT's volumes"}, "values": {"sites": {"Bi": {"Vzz_1e21_V_per_m2": -60.4, "asymmetry": 0.01, "Vzz_axis": "towards a neighbouring Cl", "isotope": "209Bi", "quadrupole_coupling_size_MHz": 616, "highest_NQR_line_MHz": 103}, "Po": {"Vzz_1e21_V_per_m2": 32.8, "asymmetry": 0.0}, "Cl1": {"Vzz_1e21_V_per_m2": 0.028, "asymmetry": 0.0, "isotope": "35Cl", "quadrupole_coupling_size_MHz": 0.055, "highest_NQR_line_MHz": 0.027}, "Cl2": {"Vzz_1e21_V_per_m2": -11.1, "asymmetry": 0.45, "isotope": "35Cl", "quadrupole_coupling_size_MHz": 21.9, "highest_NQR_line_MHz": 11.3}, "Cl3": {"Vzz_1e21_V_per_m2": -9.04, "asymmetry": 0.07, "isotope": "35Cl", "quadrupole_coupling_size_MHz": 17.9, "highest_NQR_line_MHz": 8.93}}}, "ground_state": {"method": "r²SCAN+rVV10", "program": "dft", "energy_above_hull_meV_per_atom": 50, "magnetic_order": "none"}, "notes_on_the_results": {"notes": ["Among the atoms of Bi, Vzz lies along 3 different directions.", "By Löwdin's projections, Bi's p orbital along the axis of Vzz holds 0.83 electrons, and the two across it 0.60 each on average. These counts move charge from anions to cations, so they compare only between sites with like neighbours, and to about 0.03 electron. In our tests such counts followed large changes of a gradient, but not always those of about 10%."]}, "run_times": {"this_property": ["r²SCAN+rVV10 single point with electric field gradients (11 atoms, 150 k-points, 800 eV cutoff): 80 s on 4 vCPUs (Intel Xeon).", "r²SCAN+rVV10 single point (11 atoms, 150 k-points): 53 s on 4 vCPUs (Intel Xeon).", "Together these used 8.9 vCPU-minutes."]}}